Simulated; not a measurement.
{"formula": "GaAsO4", "space_group": "P3_121", "property": "quasiparticle band gap", "method": {"name": "G₀W₀ from r²SCAN, without phonons or spin–orbit coupling, but for the values that name the coupling", "program": "dft", "known_error": "In our tests on 25 oxides such as SnO₂, CaO and LaAlO₃, G₀W₀ from r²SCAN missed 12 measured band gaps by 0.4 eV on average, either way, and lay 0.3 above 13 edges of absorption."}, "notes": ["For the gap with spin–orbit coupling, each band edge is moved as the coupling moves it in r²SCAN.", "Excitons absorb light below this gap: by some tens of meV in a covalent semiconductor, by up to several tenths of an eV in an oxide, and by 1 to 4 eV where molecular ions or separate groups, such as NO₂⁻ or VO₄³⁻, hold them.", "The DFT code gives the quasiparticle levels, and our own scripts extrapolate them in plane waves and k-points and interpolate them onto a denser mesh of k-points."], "structure": {"cell": {"a": 4.999, "c": 11.439}, "sites": [["Ga", "3a", 0.451, 0, "1/3"], ["As", "3b", 0.4491, 0, "5/6"], ["O", "6c", 0.0801, 0.6825, 0.2836], ["O", "6c", 0.1014, 0.7044, 0.7949]], "relaxed_in": "r²SCAN", "starting_structure": "a measured one from the Crystallography Open Database"}, "values": {"band_gap_eV": 6.64, "gap_type": "indirect", "valence_top_at": "M", "conduction_bottom_at": "Γ", "least_direct_gap_eV": 6.75, "least_direct_gap_at": "Γ", "numerical_error_eV": 0.08, "quasiparticle_weight_at_valence_top": 0.78, "quasiparticle_weight_at_conduction_bottom": 0.84, "gap_between_the_same_states_in_r²SCAN_eV": 4.13, "gap_between_the_same_states_with_bare_exchange_eV": 14.3, "band_gap_with_spin_orbit_eV": 6.64, "least_direct_gap_with_spin_orbit_eV": 6.75}, "ground_state": {"method": "r²SCAN", "program": "dft", "energy_above_hull_meV_per_atom": 0, "band_gap_eV": 4.13, "magnetic_order": "none"}, "notes_on_the_results": {"notes": ["On 18 k-points, with the screening and the empty bands cut off at 100 eV, G₀W₀'s gap is an unconverged 6.35 eV. Extrapolating the mesh, from 9 and 18 points, changes that by −0.03 eV. Extrapolating the basis, by runs with harder PAW files and cutoffs of up to 260 eV on a coarser mesh, and by a remainder that is fitted to higher cutoffs in small cells, changes it by +0.32 eV. An edge lies between the mesh's points, where the correction is interpolated. The numerical error is about ±0.08 eV, mostly from the basis.", "Spin–orbit coupling changes r²SCAN's gap by under 0.02 eV."]}, "run_times": {"this_property": ["G₀W₀@r²SCAN quasiparticle energies with their ground state, 5 runs (18 atoms): from 9 s (4 k-points, 640 bands, 100 eV screening cutoff) to 52 s (18 k-points, 640 bands, 100 eV screening cutoff) on 4 vCPUs (AMD EPYC), summing to 2.3 min.", "G₀W₀@r²SCAN quasiparticle energies with their ground state (18 atoms, 4 k-points, 2,447 bands, 260 eV screening cutoff): 24 s on 16 vCPUs (AMD EPYC).", "r²SCAN single point with band energies (18 atoms, 50 k-points, bands at 4 k-points): 15 s on 4 vCPUs (Intel Xeon Platinum 8488C).", "r²SCAN+SOC single point with band energies (18 atoms, 50 k-points, with a search for the band edges over many further k-points): 15 s on 16 vCPUs (AMD EPYC).", "Together these used 21 vCPU-minutes."]}}